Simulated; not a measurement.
{"material": "amorphous BaCaO₂ on GaN", "family": "amorphous insulators on GaN and silicon carbide", "design": {"channel": "GaN", "host": "Ca", "guest": "Ba", "share": 0.5, "nitrogen": 0}, "what": "band alignment of amorphous BaCaO₂ on GaN(0001)", "method": "The line-up is the mean of 10 stacks in r²SCAN, and the insulator's edges are the median of 6 vibrating cells in dielectric-dependent PBE0. All were quenched with the learned potential PET-MAD. The channel's edges are HSE06's, with spin–orbit coupling. The code is our DFT code, but for the channel's lattice and spin–orbit shift and the permittivity, which are VASP's. The interfaces are abrupt, with no interlayer. A stack has a gap if r²SCAN gives it over 0.3 eV at its one k-point. The others are averaged in, and the barriers are unsound if they are the majority. The optical permittivity is from r²SCAN in VASP.", "check_against_measurements": {"summary": "Barriers for holes were compared with 18 photoemission values from three groups, mostly of simple oxides on GaN. A change of insulator within one group's values was 0.63 eV off, against 1.03 eV for predicting no change, but among the metal oxides alone it was hardly better than predicting no change. Barriers for electrons failed the same check (1.6 eV off, no better than no change), and oxynitrides, the interface's own dipole and the other properties are unchecked.", "properties": {"barrier for holes": {"bar": "missed, with an error in a change of 0.63 eV, where 0.5 was allowed and predicting no change gives 1.03", "least_change_taken_as_resolved": "0.65 eV"}}, "failed": {"barrier for electrons": "an error in a change of 1.63 eV, against a bar of 0.50 and 1.60 for predicting no change"}}, "known_limit": "Against 12 measured cases on GaN and SiC, ten of this method's conduction edges were within about 0.8 eV, as often high as low. MgO's was about 3 eV too low, and that of an oxide of Al and Ti 1.5 eV too high. So a change in the barrier for electrons between insulators was no better than predicting none.", "caveats": ["By our own rule, a cell is partly crystallised if its cations' strongest Bragg peak is over half a perfect crystal's. Glassy ones have 0.15 to 0.4 of it, and some lie between.", "The hybrid's gaps of these glasses can miss those of real films by about 2 eV either way. Silica's is 9.9 eV against a measured 8.9 (Afanas'ev and Stesmans, 2000), and MgO's barriers on GaN are 2.3 eV for holes and 0.1 for electrons, against a measured 1.2 and 2.8 (Supardan and colleagues, 2019)."], "percent_of_stacks_with_a_gap": 90.0, "channel_gap_ev": 3.154, "values": {"electron_barrier_ev": 1.171, "hole_barrier_ev": -0.268, "insulator_gap_ev": 4.057}, "standard_errors_of_sampling": {"electron_barrier_ev": 0.177, "hole_barrier_ev": 0.123, "insulator_gap_ev": 0.136}, "partly_crystallised_but_counted_with_the_rest": {"stacks": "1 of 10", "cells_of_the_glass": "0 of 6"}, "definitions": "The barrier for holes is the channel's valence edge less the insulator's, and that for electrons is the insulator's conduction edge less the channel's. By our own rule, the glass's valence edge passes over one filled level for every 20 anions, which in oxides usually puts it 0.2 to 0.7 eV under the highest, and with nitrogen can put it further. Its conduction edge passes over up to as many empty levels that are spread over fewer than ten atoms.", "run_times": ["r²SCAN and HSE06 on the channel's crystal in our DFT code (4 atoms): 11 s on 16 vCPUs (Intel Xeon).", "melt, quench and vibrations of the glass with PET-MAD, 6 runs (100 atoms): 891 to 988 s each on 4 vCPUs (Intel Xeon).", "r²SCAN relaxation of the glass in our DFT code, 6 runs (100 atoms): 299 to 728 s each on 16 vCPUs (AMD EPYC, Intel Xeon).", "levels of the glass in our DFT code, once with HSE06 and twice with dielectric-dependent PBE0, 6 runs (100 atoms): 329 to 608 s each on 16 vCPUs (AMD EPYC, Intel Xeon).", "melt and quench of the insulator on the channel with PET-MAD, 10 runs (281 atoms): 590 to 2,289 s each on 16 vCPUs (AMD EPYC, Intel Xeon).", "r²SCAN relaxation of the stack in our DFT code, 10 runs (371 atoms): 544 to 1,800 s each on 16 vCPUs (AMD EPYC, Intel Xeon)."]}